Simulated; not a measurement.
{"formula": "Sr2SiO4", "space_group": "Fddd", "property": "Seebeck coefficient against doping and temperature", "of": {"carriers": "electrons"}, "method": {"name": "Boltzmann equation at a constant relaxation time, on r²SCAN's bands with spin–orbit coupling", "program": "The DFT code and BoltzTraP2 26.3.1", "known_error": "In our only tests with gaps over 1 eV in r²SCAN, on three oxides and TiCoSb, whose gaps reach 2.2 eV, it fell short of all 14 measured coefficients, typically by a third."}, "notes": ["BoltzTraP2 interpolated the bands from 194 k-points that symmetry leaves distinct, and misses further points near the edges by about 1 meV.", "Each mass is that of one parabolic band with as many electrons and the same conductivity or Seebeck coefficient.", "The values without an axis are for grains of all orientations side by side.", "While one sign of carrier conducts, the coefficient depends on how the relaxation time changes with energy, and not on its length. The second set of values has scattering in proportion to the density of states, which in doped crystals missed measurements by more, nearly always falling short, and sometimes had the wrong sign.", "The highest power factor is sought among the dopings of 10¹⁷ to 10²¹ per cm³ that give the coefficient the carriers' own sign, and leave the Fermi level within 0.5 eV of the gap.", "Doping only moves the Fermi level in the static crystal's bands, which is crude at 10²¹ per cm³. Phonon drag and polarons are left out, and whether the crystal can be so doped or so heated isn't calculated.", "The remaining notes are on the crystal's structure and ground state.", "The gap in r²SCAN is typically 20 to 30% too narrow, by our tests."], "caution": "Some of these results are doubtful; see the notes after them.", "structure": {"origin_choice": 2, "cell": {"a": 6.404, "b": 10.188, "c": 12.957}, "sites": [["Sr", "16f", 0.125, 0.4396, 0.125], ["Si", "8a", 0.125, 0.125, 0.125], ["O", "32h", 0.026, 0.2762, 0.4422]], "relaxed_in": "r²SCAN", "starting_structure": "a calculated one from the Open Quantum Materials Database"}, "values": {"net_doping_per_cm3": [1e+18, 1e+19, 1e+20, 1e+21], "seebeck_coefficient_microvolt_per_K": {"300 K": [-388, -198, -61, null], "600 K": [-478, -283, -113, null], "900 K": [-531, -334, -153, null]}, "seebeck_coefficient_with_scattering_by_density_of_states_microvolt_per_K": {"300 K": [-338, -156, -38, null], "600 K": [-429, -236, -77, null], "900 K": [-481, -285, -110, null]}, "seebeck_coefficient_by_axis_microvolt_per_K": {"a": {"300 K": [-388, -198, -61, null], "600 K": [-478, -283, -113, null], "900 K": [-532, -335, -154, null]}, "b": {"300 K": [-387, -198, -61, null], "600 K": [-478, -282, -113, null], "900 K": [-531, -334, -153, null]}, "c": {"300 K": [-387, -198, -61, null], "600 K": [-477, -282, -112, null], "900 K": [-530, -334, -152, null]}}, "conductivity_over_relaxation_time_1e18_per_ohm_m_s": {"300 K": [0.063, 0.63, 6.0, null], "600 K": [0.062, 0.61, 5.9, null], "900 K": [0.06, 0.6, 5.8, null]}, "conductivity_over_relaxation_time_by_axis_1e18_per_ohm_m_s": {"a": {"300 K": [0.065, 0.65, 6.2, null], "600 K": [0.063, 0.63, 6.1, null], "900 K": [0.062, 0.61, 6.0, null]}, "b": {"300 K": [0.069, 0.68, 6.5, null], "600 K": [0.067, 0.66, 6.4, null], "900 K": [0.065, 0.64, 6.2, null]}, "c": {"300 K": [0.057, 0.56, 5.3, null], "600 K": [0.055, 0.55, 5.2, null], "900 K": [0.053, 0.53, 5.1, null]}}, "fermi_level_above_the_conduction_band_bottom_eV": {"300 K": [-0.05, 0.02, 0.17, null], "600 K": [-0.16, -0.03, 0.16, null], "900 K": [-0.29, -0.1, 0.13, null]}, "conductivity_mass_in_electron_masses": {"300 K": [0.44, 0.45, 0.47, null], "600 K": [0.46, 0.46, 0.48, null], "900 K": [0.47, 0.47, 0.49, null]}, "seebeck_mass_in_electron_masses": {"300 K": [0.44, 0.44, 0.45, null], "600 K": [0.44, 0.44, 0.45, null], "900 K": [0.45, 0.45, 0.45, null]}, "highest_power_factor_over_relaxation_time_1e10_W_per_m_K2_s": {"300 K": 2.8, "600 K": 7.6, "900 K": 14}, "doping_at_that_power_factor_per_cm3": {"300 K": 3e+19, "600 K": 7e+19, "900 K": 1e+20}, "seebeck_coefficient_at_that_power_factor_microvolt_per_K": {"300 K": -130, "600 K": -134, "900 K": -138}, "gap_of_these_bands_eV": 4.65}, "ground_state": {"method": "r²SCAN", "program": "dft", "energy_above_hull_meV_per_atom": 53, "magnetic_order": "none"}, "notes_on_the_results": {"notes": ["The bands have a gap of 4.65 eV, against a gap of 4.65 eV without spin–orbit coupling.", "Within 0.3 eV of their bottom, the conduction bands have minima at Γ (one valley).", "A null Seebeck coefficient at one doping is where the Fermi level would lie over 0.5 eV beyond the gap, which wasn't calculated.", "The remaining notes are on the crystal's structure and ground state.", "The crystal lies 53 meV per atom above another structure of this formula, one from the Materials Project in space group P2_1/c."]}, "run_times": {"this_property": ["r²SCAN+SOC single point with band energies, 3 runs (14 atoms, 45 k-points): from 14 s (bands at 42 k-points) to 29 s (bands at 149 k-points) on 16 vCPUs (AMD EPYC), summing to 57 s.", "BoltzTraP2, band interpolation and Boltzmann transport (14 atoms, 10 bands, 194 irreducible k-points): 4 s on 4 vCPUs (AMD EPYC).", "BoltzTraP2, band interpolation and search for valleys (14 atoms, 10 bands, 194 irreducible k-points): 3 s on 4 vCPUs (AMD EPYC).", "Together these used 16 vCPU-minutes."]}}